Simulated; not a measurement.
{"formula": "AuSbSe2", "space_group": "R-3m", "property": "spin–orbit splittings at the band edges", "method": {"name": "r²SCAN with spin–orbit coupling", "program": "dft", "known_error": "In our tests on 11 semiconductors with no atom heavier than tellurium, r²SCAN's split-off energies were typically 5% under the measured ones (in Carrier and Wei, arXiv:cond-mat/0403409), while its gaps are usually too narrow, and its spin splittings have had only one test against measurement (Sakano et al., arXiv:1205.3005)."}, "notes": ["The bands, and so the gap, were made self-consistent with spin–orbit coupling, with no atom moved.", "The crystal has an inversion, which with time reversal keeps every level twofold, so no band's spins are split.", "Coordinates of k are in the reciprocal axes of the conventional cell.", "The remaining notes are on the crystal's structure and ground state.", "Without spin–orbit coupling, a narrow gap in r²SCAN+rVV10 of a compound of Sb, Te, Hg or Tl can be too wide as well as too narrow."], "caution": "The crystal's structure or ground state is in some doubt; see the notes after the results.", "structure": {"cell": {"a": 4.175, "c": 23.593}, "sites": [["Au", "3a", 0, 0, 0], ["Sb", "3b", 0, 0, 0.5], ["Se", "6c", 0, 0, 0.1011]], "relaxed_in": "r²SCAN+rVV10", "starting_structure": "a calculated one from the Alexandria database"}, "values": {"r²SCAN_gap_without_the_coupling_eV": 0.56, "r²SCAN_gap_with_the_coupling_eV": 0.47, "valence_top_at": "near k = (0.27, 0.28, 1.49)", "conduction_bottom_at": "Γ", "valence_spin_splitting_meV": 0, "valence_spin_splitting_coefficient_α_eV_Å": 0, "conduction_spin_splitting_meV": 0, "conduction_spin_splitting_coefficient_α_eV_Å": 0}, "ground_state": {"method": "r²SCAN+rVV10", "program": "dft", "energy_above_hull_meV_per_atom": 182, "magnetic_order": "none"}, "notes_on_the_results": {"notes": ["Without the coupling, neither edge is a threefold level that lies clear of the other bands, so no split-off energy is given.", "The remaining notes are on the crystal's structure and ground state.", "Another structure of this formula, one built by analogy with a form of CuSbSe₂, in space group Pnma, lies 41 meV per atom below the crystal."]}, "run_times": {"this_property": ["r²SCAN single point, 2 runs (4 atoms): 5 s (100 k-points) and 6 s (392 k-points) on 4 vCPUs (AMD EPYC).", "r²SCAN single point with band energies, 3 runs (4 atoms, 242 k-points): from 7 s (bands at 31 k-points) to 13 s (bands at 151 k-points) on 4 vCPUs (AMD EPYC), summing to 31 s.", "r²SCAN+SOC single point with band energies (4 atoms, 196 k-points, with a search for the band edges over many further k-points): 7 s on 16 vCPUs (AMD EPYC).", "Together these used 4.7 vCPU-minutes."]}}